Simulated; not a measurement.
{"formula": "Ba4PdPtI2", "space_group": "P2/m", "property": "relaxed structure and formation energy", "method": {"name": "r²SCAN+rVV10", "program": "our DFT code"}, "notes": ["A learned potential took the relaxation's first steps, and DFT finished it. No distortion of lower symmetry was looked for, except any that an order of spins or orbitals brings, so the crystal may be unstable against one.", "The values with spin–orbit coupling rest on a further run, with no atom moved. All the others leave it out. In our tests on six compounds, our DFT code and VASP differed by 0.01 eV per atom on average in the coupling's effect on the formation energy.", "The hull is built from a list of measured and predicted phases of these elements, in the same method. Most of those were relaxed by a learned potential and then loosely by DFT, which in a few left the potential's cell as it was.", "In our tests the cohesive energies of 22 transition metals missed by 0.4 eV per atom on average, and a compound carries its elements' errors in proportion.", "The states at the Fermi level are averaged over about 0.1 eV.", "A label such as Ba1 counts that element's sites, in the structure's order.", "The formation energy is relative to bcc Ba, fcc Pd (ferromagnetic in r²SCAN+rVV10, unlike the real metal; the moments lower that metal by about 10 meV per Pd atom), fcc Pt and solid I₂.", "Our list of phases has no other structure of this formula, so none was compared."], "values": {"formation_energy_eV_per_atom": -1.215, "energy_above_hull_meV_per_atom": 0, "cohesive_energy_eV_per_atom": 4.01, "band_gap_eV": 0.0, "states_at_fermi_level_per_eV_per_atom": 0.66, "unenhanced_sommerfeld_coefficient_mJ_per_K2_per_mol_of_atoms": 1.57, "density_g_per_cm3": 5.96, "volume_Å3_per_atom": 38.45, "magnetic_order": "none", "formation_energy_with_spin_orbit_eV_per_atom": -1.189, "band_gap_with_spin_orbit_eV": 0.0, "states_at_fermi_level_with_spin_orbit_per_eV_per_atom": 0.68, "dimensions_of_bonding": 3, "is_polar": false, "nearest_neighbours_Å": {"Ba–Pt": 3.13, "Ba–Pd": 3.16, "Ba–I": 3.65}, "neighbours": {"Ba1": "2 Pt at 3.14 Å, 1 Pd at 3.17 Å and 3 I (1 at 3.65 and 2 at 3.67 Å)", "Ba2": "1 Pt at 3.13 Å, 2 Pd at 3.16 Å and 3 I (2 at 3.65 and 1 at 3.68 Å)", "Pd": "6 Ba (4 at 3.16 and 2 at 3.17 Å) [octahedron, angles 87 to 93°]", "Pt": "6 Ba (2 at 3.13 and 4 at 3.14 Å) [octahedron]", "I1": "6 Ba (4 at 3.67 and 2 at 3.68 Å) [IBa₆ octahedron, angles 76 to 104°]", "I2": "6 Ba at 3.65 Å [IBa₆ octahedron, angles 76 to 104°]"}, "lowest_mixture_of_other_formulas": [{"formula": "Ba2PdI", "space_group": "R-3m", "share_of_atoms": 0.5, "formation_energy_eV_per_atom": -1.119, "structure_is_from": "OQMD"}, {"formula": "Ba2PtI", "space_group": "R-3m", "share_of_atoms": 0.5, "formation_energy_eV_per_atom": -1.31, "structure_is_from": "OQMD"}], "energy_above_that_mixture_meV_per_atom": -1}, "structure": {"cell": {"a": 7.88, "b": 4.55, "c": 8.97, "beta": 106.98}, "sites": [["Ba", "2m", 0.2691, 0, 0.798], ["Ba", "2n", 0.2374, 0.5, 0.2026], ["Pd", "1a", 0, 0, 0], ["Pt", "1e", 0.5, 0.5, 0], ["I", "1f", 0, 0.5, 0.5], ["I", "1g", 0.5, 0, 0.5]], "relaxed_in": "r²SCAN+rVV10", "before_relaxation": {"source": "a calculated one from the Alexandria database", "space_group": "P2/m", "cell": {"a": 8.056, "b": 4.645, "c": 9.124, "beta": 107.02}, "sites": [["Ba", "2m", 0.2696, 0, 0.7991], ["Ba", "2n", 0.2375, 0.5, 0.2019], ["Pd", "1a", 0, 0, 0], ["Pt", "1e", 0.5, 0.5, 0], ["I", "1f", 0, 0.5, 0.5], ["I", "1g", 0.5, 0, 0.5]]}}, "notes_on_the_results": {"notes": ["Through its 3 I, each Ba shares edges with 3 Ba, and corners with 9 Ba (Ba–I–Ba 76 to 180°). That count leaves out Pd and Pt.", "No lower state came from starting with parallel or opposed spins. The first, coarse run had moments, which died in the relaxation."], "on_the_method": {"known_error": "On compounds with a large volume per atom in our tests, it missed measured formation enthalpies by 0.06 eV per atom and volumes by 1.7% on average. Its competing phases and elements may have used any of our builds. Put on one zero, their energies agreed within 0.13 meV per atom in nine of ten, but about one magnetic run in fifty ended in another state."}}, "run_times": {"relaxation_and_ground_state": ["The learned potential PET-MAD, first guess at the structure, which DFT may not use (8 atoms): 12 s on 4 vCPUs (AMD EPYC).", "Our DFT code, r²SCAN+rVV10 single point, 4 runs (8 atoms): from 11 s (120 k-points, light settings) to 27 s (32 k-points, spin-polarised) on 4 vCPUs (Intel Xeon), summing to 67 s.", "Our DFT code, r²SCAN+rVV10 single point, 7 runs (spin-polarised, light settings): from 7 s (8 atoms, 120 k-points) to 98 s (16 atoms, 60 k-points) on 16 vCPUs, summing to 3.3 min.", "Our DFT code, r²SCAN+rVV10 relaxation, 2 runs (8 atoms, 5 steps): 47 s (288 k-points) and 50 s (140 k-points, spin-polarised) on 16 vCPUs (Intel Xeon).", "Our DFT code, r²SCAN+rVV10 single point with band energies (8 atoms, 144 k-points, bands at 218 k-points): 13 s on 16 vCPUs (AMD EPYC).", "Our DFT code, r²SCAN+rVV10 single point with density of states (8 atoms, 72 k-points, 576-point k-mesh for the density of states): 14 s on 16 vCPUs (Intel Xeon).", "Our DFT code, r²SCAN+rVV10+SOC single point with density of states (8 atoms, 72 k-points, 576-point k-mesh for the density of states): 42 s on 16 vCPUs (Intel Xeon).", "Together these used 1.7 vCPU-hours."]}}